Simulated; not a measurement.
{"formula": "Sr0.75Ca0.25V3O7", "space_group": "Pnma", "property": "random alloy", "of": {"alloy": "Sr1-xCaxV3O7", "x": 0.25}, "method": {"name": "r²SCAN+U (U = 1 eV on V) on a special quasirandom cell of 88 atoms, at 0 K and without the entropy of mixing; the gap is HSE06's without spin–orbit coupling, from that cell's highest filled level to its lowest empty one", "program": "The DFT code, and icet 4.0 for the arrangement", "known_error": "In our tests on seven magnetic oxides of Ti or V, HSE06's gap was 0.9 to 2.2 eV wider than the measured one."}, "notes": ["The gap is that of one small arrangement, whose outermost levels may lie on a few atoms, so it can differ in a larger cell.", "In our tests two codes' mixing energies differed by up to 1.3 meV per atom, which here would be 0.08 eV in the interaction parameter.", "HSE06 can hold up the moments of an open d shell, and open a false gap in a compound that is really a metal, or make a real gap far too wide.", "r²SCAN+U can choose the wrong magnetic order for an end member, or give one to a crystal that really has none.", "The cell holds only 2 Ca atoms, so it is a rough stand-in for a random alloy.", "The distances are means over each shared site's 7 nearest atoms.", "The formation energy is relative to fcc Ca, fcc Sr (ferromagnetic in r²SCAN, unlike the real metal; the moments lower that metal by about 8 meV per Sr atom), V's fitted energy and O₂'s fitted energy."], "caution": "Some of these results are doubtful; see the notes after them.", "values": {"band_gap_eV": 3.76, "mixing_energy_meV_per_atom": 2.3, "interaction_parameter_eV_per_shared_site": 0.133, "formation_energy_eV_per_atom": -2.715, "net_spin_moment_μB_per_atom": 0.0, "mean_sizes_of_spin_moments_in_atomic_spheres_μB": {"V": 0.7}, "density_g_per_cm3": 3.81, "volume_Å3_per_atom": 13.49, "volume_above_vegards_law_percent": -0.5, "mean_nearest_neighbour_distances_Å": {"Sr–O": 2.56, "Ca–O": 2.46}}, "structure": {"cell": {"a": 10.754, "b": 10.454, "c": 5.278}, "sites": [[{"Sr": 0.75, "Ca": 0.25}, "4c", 0.0751, 0.25, 0.2192], ["V", "4c", 0.2931, 0.25, 0.7248], ["V", "8d", 0.1885, 0.5182, 0.7302], ["O", "4c", 0.4439, 0.25, 0.7155], ["O", "8d", 0.0427, 0.5544, 0.7413], ["O", "8d", 0.2264, 0.1201, 0.4909], ["O", "8d", 0.2307, 0.1203, 0.9647]], "relaxed_in": "r²SCAN+U", "starting_structure": "one between the relaxed SrV3O7 and CaV3O7, both begun in the structure of SrV3O7, which is a calculated one from the Materials Project"}, "ground_state": {"method": "r²SCAN+U", "program": "dft", "energy_above_hull_meV_per_atom": 10}, "notes_on_the_results": {"notes": ["Among measured and predicted phases the hull is of Sr2V3O9 (Cc), V3O5 (P-1), CaV2O5 (Pmmn) and V5O9 (P-1), and lies 8 meV per atom below the end members in this structure, from which the mixing energy is taken.", "The cell's spins were started in the antiferromagnetic order that was found for SrV3O7, with its ions' orbitals filled as in the end members. No other start was tried, so a lower state may exist, and a real alloy's spins may be disordered. The mixing energy is taken from each end member's own lowest state, which for CaV3O7 is antiferromagnetic.", "A U can give moments to a compound with one d electron that really has none, as it does the metal SrVO₃, and VO₂, whose ions really pair. An end member here has similarly small moments, so the alloy's values may share that doubt.", "The structure is the supercell's average, in SrV3O7's symmetry, and the atoms lie up to 0.16 Å from its sites. A learned potential took the relaxation's first steps, and DFT finished it."]}, "run_times": {"this_property": ["The learned potential PET-OMat, first guess at the structure, which DFT may not use, 2 runs (44 atoms): 16 to 18 s each on 4 vCPUs (AMD EPYC).", "r²SCAN+U single point, 59 runs (spin-polarised): from 9 s (44 atoms, 16 k-points, light settings) to 55 s (44 atoms, 72 k-points) on 16 vCPUs (AMD EPYC), summing to 18 min.", "r²SCAN+U single point, 3 runs (44 atoms, light settings): from 14 s (16 k-points) to 18 s (8 k-points, spin-polarised) on 4 vCPUs (AMD EPYC), summing to 47 s.", "r²SCAN+U search for the lowest filling of the orbitals, 6 runs (44 atoms, 4 k-points, spin-polarised, light settings): 18 s to 3.2 min each on 4 vCPUs, summing to 9.5 min.", "r²SCAN+U relaxation, 5 runs (44 atoms, spin-polarised): from 21 s (12 k-points, 6 steps) to 46 s (16 k-points, 7 steps) on 16 vCPUs (AMD EPYC), summing to 2.7 min.", "r²SCAN+U single point with band energies, 2 runs (44 atoms, 72 k-points, spin-polarised): 57 s (bands at 31 k-points) and 86 s (bands at 70 k-points) on 16 vCPUs (AMD EPYC).", "r²SCAN+U single point, 64 runs (spin-polarised): from 14 s (44 atoms, 24 k-points, light settings) to 4.8 min (88 atoms, 36 k-points) on 16 vCPUs, summing to 41 min.", "r²SCAN+U single point, 3 runs (44 atoms, light settings): from 65 s (24 k-points) to 77 s (8 k-points, spin-polarised) on 4 vCPUs (Intel Xeon), summing to 3.5 min.", "r²SCAN+U relaxation, 6 runs (spin-polarised): from 28 s (44 atoms, 12 k-points, 5 steps) to 6.1 min (88 atoms, 12 k-points, 7 steps) on 16 vCPUs (Intel Xeon), summing to 10 min.", "r²SCAN+U single point with band energies, 4 runs (spin-polarised): from 69 s (44 atoms, 72 k-points, bands at 21 k-points) to 17 min (88 atoms, 36 k-points, bands at 45 k-points) on 16 vCPUs (Intel Xeon), summing to 34 min.", "The learned potential PET-OMat, relaxations of the shaken end members, with the choice of their supercell (88 atoms): 3.2 min on 4 vCPUs (AMD EPYC).", "icet and the learned potential PET-OMat, search for a special quasirandom structure, and its relaxation to start DFT from (88 atoms): 3.5 min on 4 vCPUs (AMD EPYC).", "HSE06 single point with band energies (88 atoms, 8 k-points, bands at 2 k-points, spin-polarised): 11 min on 32 vCPUs (Intel Xeon).", "Together these used 36 vCPU-hours.", "Its runs, timed or not, include those on its pure end members."]}}